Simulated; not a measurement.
{"fragment": "cyclo[CH(CH2CH3)CH2CH2CH2CH2CH2]", "formula": "C8H16", "face": "Ru(10-11)", "about": "Part of a network of reactions for the thermal atomic layer deposition of Ru on itself. The slab was cut from the crystal at rev-vdW-DF2's lattice (a = 2.711, c = 4.276 Å), and is 6.5 Å thick, with its lowest 50% of atoms held. In rev-vdW-DF2 its surface energy is 10% above that of the lowest face that was tried, (0001). In rev-vdW-DF2's tests of this slab with Cl, CO and an adatom, a finer k-mesh than the energies' moved an energy of adsorption by up to 0.02 eV (1.0%), a wider cell (where the site was the same) by 0.008 eV (0.4%), and more held layers by 0.09 eV (4.8%), where the percentages are of those energies' mean size.", "method": "Plane-wave PAW DFT. rev-vdW-DF2 made the structures and vibrations, from starts that learned potentials proposed, and r²SCAN+rVV10, optB88-vdW and RPBE are single points on those structures. optB88-vdW is close kin to rev-vdW-DF2, so their agreement shows little, and RPBE has no dispersion, so it binds large fragments too weakly. A star marks what is adsorbed. Each fragment is alone in its cell on a clean face, where a film that grows is crowded and rough. Energies are electronic, with no zero-point energy unless they say so. The slab is Ru56, with its lowest 28 atoms held, in a cell of 0.93 nm² by 25 Å, with a dipole correction. Its k-mesh is 2×2 shifted for structures and 3×3 for energies, which are extrapolated from a Gaussian smearing of 0.2 eV. Each energy had a search for lower electronic states. rev-vdW-DF2's also tested for a magnet, and the other methods have spin only where it found one. Free molecules and solids were relaxed in rev-vdW-DF2 too, in cells and meshes of their own, and each method has one cutoff for them and the slab. Atoms count as bonded within 1.22 times the sum of their covalent radii plus 0.1 Å, and hollows of different stacking aren't told apart. Wavenumbers are with the slab held still, so by the reduced mass the stretch of a bond to one of its atoms is too low, by up to about half where that atom is much the lighter.", "search": "The learned potential PET-MAD relaxed 112 starts, which were made by docking it at random sites. It then tried 96 changes to the lowest. Another learned potential relaxed 144 more starts. DFT relaxed 5 of the proposed structures.", "known_errors": ["Against 9 binding energies of H, O and small molecules on Ru, Rh and Ir, derived from measurements, the mean absolute error was 0.33 eV (29% of the mean size) in rev-vdW-DF2, 0.49 (43%) in r²SCAN+rVV10, 0.33 (29%) in optB88-vdW and 0.29 (25%) in RPBE. In rev-vdW-DF2, all of them were too strong. RPBE's error is mostly that of NH₃ and two alkanes, which it binds too weakly or not at all. In rev-vdW-DF2, 7 differences between them of over 0.2 eV (0.61 on average) were 25% off, and 100% had the right sign. So rev-vdW-DF2 missed our pass mark (0.2 eV and 25%, with differences under 50% off and 85% right in sign). Trends between faces are barely tested. No measured case had a halogen, a precursor or a large ligand, or was on Mo or a compound.", "A random 75 early fragments were searched again, about three times as hard and from another seed. In rev-vdW-DF2 that found a state over 0.1 eV lower (3% of a mean formation energy) in 6 of them, by at most 0.8 eV. The larger ones among them had had about 50 to 65 starts on PET-MAD, where later ones have 112."], "adsorption_energy_eV": {"reaction": "cyclo[CH(CH2CH3)CH2CH2CH2CH2CH2](g) → cyclo[CH(CH2CH3)CH2CH2CH2CH2CH2]*", "rev-vdW-DF2": -0.98, "r²SCAN+rVV10": -1.2, "optB88-vdW": -1.11, "RPBE": 0.37, "range": "1.57 eV, 172% of their mean size (0.22 eV without RPBE)", "signs": "differ, but only by RPBE's"}, "formation_energy_eV": {"reaction": "8 CH4(g) → cyclo[CH(CH2CH3)CH2CH2CH2CH2CH2]* + 8 H2(g)", "rev-vdW-DF2": 4.02, "r²SCAN+rVV10": 4.5, "optB88-vdW": 3.9, "RPBE": 6.67, "range": "2.77 eV, 58% of their mean size (0.60 eV without RPBE)", "signs": "agree"}, "desorption": {"about": "Whole, by detailed balance with an ideal gas, assuming that every collision sticks with no barrier, on 15 sites a nm². It may react sooner. The adsorbate's atoms vibrate harmonically on a rigid slab, with imaginary modes and those under 50 cm⁻¹ raised to that, which understates the entropy of what is loosely bound.", "°C": [200, 300, 400], "rev-vdW-DF2_zero_point_change_on_adsorbing_eV": -0.1, "free_energy_of_adsorption_at_10_Pa_eV": {"rev-vdW-DF2": [0.22, 0.47, 0.73], "r²SCAN+rVV10": [-0.01, 0.25, 0.5], "optB88-vdW": [0.08, 0.34, 0.59]}, "log10_rate_constant_per_s": {"rev-vdW-DF2": [6.2, 8.0, 9.2], "r²SCAN+rVV10": [3.8, 6.0, 7.6], "optB88-vdW": [4.7, 6.8, 8.2], "range": [2.4, 2.0, 1.6]}, "unbound_at_this_structure_or_too_weakly_bound_for_a_rate_in": ["RPBE"]}, "in_rev-vdW-DF2": {"bonded": "no bond to the slab", "bonds_to_the_slab_Å": "none, and the nearest contact is 2.07 Å", "own_bonds_Å": {"C1–C5": 1.52, "C5–C8": 1.53, "C8–H9": 1.14, "C8–C10": 1.53, "C10–C13": 1.52, "C13–C16": 1.52, "C16–C19": 1.53, "C8–C22": 1.53, "C19–C22": 1.53}, "bader_charge_e": 0.03, "bader_charges_e": {"C1": 0.02, "C5": 0.05, "C8": 0.05, "C10": 0.04, "C13": 0.05, "C16": 0.05, "C19": 0.04, "C22": 0.04}, "work_function_eV": {"clean": 5.2, "with_it": 4.21}, "largest_move_of_a_slab_atom_Å": 0.02, "wavenumbers_cm-1": "39 47 48 65 79 104 127 163 211 230 235 319 357 423 436 449 515 723 747 762 826 838 853 894 903 933 986 993 1015 1027 1067 1078 1093 1124 1135 1150 1193 1213 1226 1250 1277 1283 1304 1309 1313 1319 1331 1339 1350 1377 1409 1410 1415 1420 1431 1433 2507 2617 2716 2797 2888 2895 2902 2905 2935 2943 2954 2958 2961 2971 2975 3023", "poses_and_their_eV_above_it_on_the_structures_mesh": [["no bond to the slab", 0.0], ["no bond to the slab", 0.04], ["no bond to the slab", 0.05]], "structure_Å": "C1 0.00 0.00 3.23; H2 0.71 0.84 3.28; H3 -0.43 -0.01 2.20; H4 -0.85 0.21 3.90; C5 0.68 -1.33 3.53; H6 1.62 -1.40 2.96; H7 0.95 -1.37 4.60; C8 -0.16 -2.57 3.20; H9 -0.31 -2.57 2.07; C10 0.61 -3.86 3.53; H11 0.84 -3.85 4.61; H12 1.57 -3.86 2.99; C13 -0.19 -5.12 3.21; H14 -0.31 -5.17 2.09; H15 0.38 -6.03 3.47; C16 -1.58 -5.12 3.83; H17 -2.14 -6.00 3.49; H18 -1.48 -5.19 4.93; C19 -2.34 -3.84 3.47; H20 -2.54 -3.84 2.38; H21 -3.33 -3.83 3.96; C22 -1.56 -2.58 3.82; H23 -1.45 -2.49 4.92; H24 -2.12 -1.69 3.49"}, "run_times": ["a search for a fragment's poses with the learned potential PET-MAD (80 atoms): 612 s on 16 vCPUs (AMD EPYC).", "relaxations with a learned potential, and not DFT (80 atoms): 33 s on one shared H100.", "rev-vdW-DF2 relaxation of a slab, 6 runs (56 to 80 atoms): 27 to 312 s each on 16 vCPUs (AMD EPYC, Intel Xeon).", "rev-vdW-DF2 single point on a slab, with a search for lower electronic states, 3 runs (56 to 80 atoms): 19 to 818 s each on 16 vCPUs (AMD EPYC, Intel Xeon).", "r²SCAN+rVV10 single point on a slab, with a search for lower electronic states, 2 runs (56 to 80 atoms): 107 to 152 s each on 16 vCPUs (AMD EPYC).", "optB88-vdW single point on a slab, with a search for lower electronic states, 2 runs (56 to 80 atoms): 68 to 96 s each on 16 vCPUs (Intel Xeon).", "RPBE single point on a slab, with a search for lower electronic states, 2 runs (56 to 80 atoms): 29 to 69 s each on 16 vCPUs (AMD EPYC).", "rev-vdW-DF2 force constants of an adsorbate by finite differences in the DFT code, 4 runs (80 atoms): 455 to 1,333 s each on 16 vCPUs (AMD EPYC, Intel Xeon)."]}